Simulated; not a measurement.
{"formula": "SrCa2S3", "space_group": "P-3m1", "property": "lattice thermal conductivity", "of": {"temperature_K": 300}, "method": {"name": "the phonons' Boltzmann equation with three-phonon, four-phonon and isotope scattering, and wave-like tunnelling between branches, on forces from r²SCAN", "program": "The DFT code, phono3py 4.13 and FourPhonon 1.3, with our own scripts for the force constants", "known_error": "In our test of r²SCAN near 300 K on 44 crystals that are bonded in three dimensions, it lay typically 13% above single crystals' measured values and 50% above polycrystals', and one in ten was off by a factor of 2."}, "notes": ["Sr and Ca are ordered here on sites with like surroundings, over which a real sample may mix them at random. The conductivity is the ordered model's. Scattering by disorder is left out, so the disordered alloy's may be several times lower, above all where it mixes unlike masses.", "The conductivity is a mean over directions, for the perfect lattice as it is at 0 K, whether or not that survives to this temperature.", "The force constants were fitted to the forces in 124 randomly displaced supercells, with Born charges found by perturbation theory with r²SCAN.", "The strongest bonds set the cubic forces' share, which says little of a loosely held atom.", "The carriers' medians are weighted by the heat that each mode carries, and that of the free path needn't be the product of the other two. These medians follow whichever modes still carry the heat, so more scattering can raise them.", "Branches are counted from the lowest at each wavevector.", "The phonons' mesh has 2,023 wavevectors, and a listed mode's share of the heat is that of all its equivalent wavevectors together. The modes nearest Γ also stand for the longer waves that the mesh misses, so their shares, and those of the lowest frequencies, depend on the mesh.", "Tunnelling between branches is in the conductivity, and is left out of the shares of the heat and of the medians.", "The grains' walls are taken to scatter every phonon. The values by axis within one grain include tunnelling.", "An element's sites are numbered in the order in which the structure lists them.", "Wavevectors q are in the reciprocal axes of the conventional cell.", "The remaining notes are on the crystal's structure and ground state.", "The gap in r²SCAN is typically 20 to 30% too narrow, by our tests."], "structure": {"cell": {"a": 4.109, "c": 10.075}, "sites": [["Sr", "1a", 0, 0, 0], ["Ca", "2d", "1/3", "2/3", 0.339], ["S", "1b", 0, 0, 0.5], ["S", "2d", "1/3", "2/3", 0.8215]], "relaxed_in": "r²SCAN", "starting_structure": "a calculated one from the Open Quantum Materials Database"}, "values": {"conductivity_W_per_m_K": 9.0, "conductivity_by_axis_W_per_m_K": {"a": 9.9, "b": 9.9, "c": 7.2}, "isotopically_pure_conductivity_W_per_m_K": 9.3, "conductivity_in_100_nm_grains_W_per_m_K": 6.1, "conductivity_by_axis_within_one_100_nm_grain_W_per_m_K": {"a": 7.0, "b": 7.0, "c": 4.2}, "frequency_below_which_heat_is_carried_in_100_nm_grains_cm-1": {"50%": 114, "90%": 212}, "percent_of_heat_by_the_lowest_three_branches_in_100_nm_grains": 50, "lattice_thermal_diffusivity_mm2_per_s": 5.8, "isochoric_heat_capacity_MJ_per_m3_K": 1.57, "heat_carriers": {"median_free_path_nm": 26, "median_speed_km_per_s": 2.8, "median_lifetime_ps": 9.6, "percent_of_heat_capacity_that_carries_half_the_heat": 3.5}, "frequency_below_which_heat_is_carried_cm-1": {"50%": 89, "90%": 177}, "percent_of_heat_by_frequency_cm-1": {"0 to 25": 10, "25 to 50": 19, "50 to 75": 15, "75 to 100": 12, "100 to 125": 12, "125 to 150": 11, "150 to 175": 11, "175 to 200": 3, "200 to 225": 2, "225 to 250": 2, "over 250": 4}, "percent_of_heat_by_branch": {"1": 26, "2": 17, "3": 19, "4": 7, "5": 6, "6": 5, "7 to 18": 20}, "modes_that_carry_the_most_heat": [{"branch": 2, "at": "q = (1/17, 0, 1/7)", "equivalent_wavevectors": 6, "frequency_cm-1": 24, "speed_km_per_s": 3.2, "lifetime_ps": 250, "percent_of_heat": 3.8}, {"branch": 1, "at": "q = (1/17, 0, 1/7)", "equivalent_wavevectors": 6, "frequency_cm-1": 24, "speed_km_per_s": 3.2, "lifetime_ps": 200, "percent_of_heat": 3.0}, {"branch": 1, "at": "q = (1/17, 1/17, 0)", "equivalent_wavevectors": 6, "frequency_cm-1": 31, "speed_km_per_s": 3.2, "lifetime_ps": 170, "percent_of_heat": 2.3}, {"branch": 3, "at": "q = (1/17, 0, 0)", "equivalent_wavevectors": 6, "frequency_cm-1": 33, "speed_km_per_s": 6.0, "lifetime_ps": 29, "percent_of_heat": 1.9}, {"branch": 3, "at": "q = (0, 0, 1/7)", "equivalent_wavevectors": 2, "frequency_cm-1": 28, "speed_km_per_s": 5.8, "lifetime_ps": 98, "percent_of_heat": 1.8}, {"branch": 3, "at": "q = (0, 1/17, 1/7)", "equivalent_wavevectors": 6, "frequency_cm-1": 43, "speed_km_per_s": 5.8, "lifetime_ps": 28, "percent_of_heat": 1.4}, {"branch": 1, "at": "q = (2/17, 1/17, 1/7)", "equivalent_wavevectors": 12, "frequency_cm-1": 49, "speed_km_per_s": 2.9, "lifetime_ps": 68, "percent_of_heat": 1.3}, {"branch": 1, "at": "q = (0, 1/17, 2/7)", "equivalent_wavevectors": 6, "frequency_cm-1": 36, "speed_km_per_s": 3.3, "lifetime_ps": 96, "percent_of_heat": 1.2}], "heat_capacity_weighted_anharmonic_linewidth_percent_of_frequency": 0.84, "cubic_forces_at_classical_thermal_displacements_percent_of_harmonic": 18, "four_phonon_percent_of_heat_carrying_phonons_scattering": 11, "tunnelling_percent_of_conductivity": 2}, "ground_state": {"method": "r²SCAN", "program": "dft", "energy_above_hull_meV_per_atom": 12, "magnetic_order": "none"}, "notes_on_the_results": {"notes": ["The conductivity would be 16% higher without four-phonon scattering, and 2% lower in the relaxation-time approximation.", "Our own correction for the longest sound waves, which phono3py's mesh samples poorly, gives 7% of the conductivity.", "By the fitted force constants, the lowest optical mode at Γ is 105 cm⁻¹, moving the atoms mostly perpendicular to c, with 53% of its kinetic energy on Sr, 29% on Ca and 18% on S (18% on S1); and the lowest mode of the waves that double the cell, at A, is 57 cm⁻¹, moving the atoms mostly perpendicular to c, with 64% of its kinetic energy on Sr, 25% on S (25% on S2) and 11% on Ca. A mode can be low because its atoms are heavy, so these shares needn't show which atom is held most loosely.", "A separate calculation of its harmonic spectrum, by frozen waves, found no imaginary mode at its own wavevectors."]}, "run_times": {"this_property": ["Drawing of randomly displaced supercells: 1 s on 4 vCPUs (AMD EPYC).", "r²SCAN single point, 122 runs: from 9 s (18 atoms, 16 k-points) to 24 s (30 atoms, 12 k-points) on 4 vCPUs (AMD EPYC), summing to 31 min.", "r²SCAN single point, 6 runs: from 8 s (18 atoms, 48 k-points) to 20 s (30 atoms, 36 k-points) on 16 vCPUs (AMD EPYC), summing to 79 s.", "r²SCAN DFPT permittivity and Born charges with their ground state (6 atoms, 72 k-points, further k-points of its own for the field's response): 18 s on 4 vCPUs (AMD EPYC).", "phono3py and FourPhonon, phonon Boltzmann transport with three-phonon scattering and randomly sampled four-phonon processes, after a fit of force constants to given forces (6 atoms, 2,023 three-phonon q-points): 2.8 min on 16 vCPUs (AMD EPYC).", "Together these used 3.2 vCPU-hours."]}}